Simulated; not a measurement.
{"formula": "Ca3TcO6", "space_group": "R-3", "property": "a calculation that gave no result", "of": {"calculation": "magnetocrystalline anisotropy", "settings": {"functional": "r2SCAN", "self-consistent": false}}, "method": {"name": "magnetocrystalline anisotropy, for the crystal as relaxed in r²SCAN", "program": "dft"}, "notes": ["The remaining notes are on the crystal's structure and ground state.", "r²SCAN can choose the wrong magnetic order, or give one to a crystal that really has none."], "caution": "The crystal's structure or ground state is in some doubt; see the notes after the results.", "structure": {"cell": {"a": 9.341, "c": 10.888}, "sites": [["Ca", "18f", 0.0425, 0.27, 0.2035], ["Tc", "3a", 0, 0, 0], ["Tc", "3b", 0, 0, 0.5], ["O", "18f", 0.0268, 0.178, 0.8966], ["O", "18f", 0.0268, 0.1848, 0.4036]], "relaxed_in": "r²SCAN", "starting_structure": "a calculated one from the Alexandria database"}, "ground_state": {"method": "r²SCAN", "program": "dft", "energy_above_hull_meV_per_atom": 0, "magnetic_order": "ferromagnetic"}, "notes_on_the_results": {"notes": ["The anisotropy is not settled, since second variation couldn't be solved, and self-consistent runs alone aren't made for an order of so low a symmetry. The finest k-mesh has 54 points, with a smearing of 0.05 eV.", "The remaining notes are on the crystal's structure and ground state.", "A distortion to a lower symmetry strains the crystal by up to 0.7% and shifts atoms by up to 0.04 Å, which is averaged out in the structure that is given.", "Without a U, the gap in r²SCAN of a compound with moments on an open d shell can be several times too narrow."]}, "run_times": {"this_calculation": ["r²SCAN single point with force-theorem magnetic anisotropy, stopped by an error (20 atoms, 54 k-points, spin-polarised): 49 s on 16 vCPUs (Intel Xeon).", "r²SCAN single point (20 atoms, 54 k-points, spin-polarised): 36 s on 16 vCPUs (Intel Xeon).", "pymatgen, Ewald sums of magnetic dipoles: 1 s on 4 vCPUs (AMD EPYC).", "Together these used 23 vCPU-minutes."]}}